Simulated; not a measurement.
{"formula": "CaTi(SO4)3", "space_group": "R3c", "property": "Seebeck coefficient against doping and temperature", "of": {"carriers": "holes"}, "method": {"name": "Boltzmann equation at a constant relaxation time, on HSE06's bands with spin–orbit coupling, as our own script fitted them to its levels and r²SCAN's", "program": "The DFT code and BoltzTraP2 26.3.1", "known_error": "In our only tests with gaps over 1 eV in r²SCAN, on three oxides and TiCoSb, whose gaps reach 2.2 eV, it fell short of all 14 measured coefficients, typically by a third."}, "notes": ["BoltzTraP2 interpolated the bands from 16 k-points that symmetry leaves distinct, and misses further points near the edges by about 2 meV.", "Each mass is that of one parabolic band with as many holes and the same conductivity or Seebeck coefficient.", "The values without an axis are for grains of all orientations side by side.", "While one sign of carrier conducts, the coefficient depends on how the relaxation time changes with energy, and not on its length. The second set of values has scattering in proportion to the density of states, which in doped crystals missed measurements by more, nearly always falling short, and sometimes had the wrong sign.", "Doping only moves the Fermi level in the static crystal's bands, which is crude at 10²¹ per cm³. Phonon drag and polarons are left out, and whether the crystal can be so doped or so heated isn't calculated.", "The remaining notes are on the crystal's structure and ground state.", "The gap in r²SCAN is typically 20 to 30% too narrow, by our tests."], "caution": "Some of these results are doubtful; see the notes after them.", "values": {"net_doping_per_cm3": [1e+18, 1e+19, 1e+20, 1e+21], "seebeck_coefficient_microvolt_per_K": {"300 K": [764, 566, 368, 170], "600 K": [798, 600, 401, 198], "900 K": [824, 626, 427, 227]}, "seebeck_coefficient_with_scattering_by_density_of_states_microvolt_per_K": {"300 K": [719, 521, 325, 147], "600 K": [788, 590, 392, 194], "900 K": [819, 620, 422, 222]}, "seebeck_coefficient_by_axis_microvolt_per_K": {"a": {"300 K": [749, 550, 352, 156], "600 K": [797, 599, 400, 201], "900 K": [833, 635, 437, 238]}, "c": {"300 K": [774, 576, 377, 178], "600 K": [798, 600, 401, 197], "900 K": [819, 620, 422, 220]}}, "conductivity_over_relaxation_time_1e18_per_ohm_m_s": {"300 K": [0.0026, 0.026, 0.26, 2.3], "600 K": [0.0016, 0.016, 0.16, 1.4], "900 K": [0.0011, 0.011, 0.11, 0.98]}, "conductivity_over_relaxation_time_by_axis_1e18_per_ohm_m_s": {"a": {"300 K": [0.0015, 0.015, 0.15, 1.2], "600 K": [0.00083, 0.0083, 0.082, 0.74], "900 K": [0.00058, 0.0058, 0.057, 0.53]}, "c": {"300 K": [0.0049, 0.049, 0.49, 4.5], "600 K": [0.003, 0.03, 0.3, 2.8], "900 K": [0.002, 0.02, 0.2, 1.9]}}, "fermi_level_below_the_valence_band_top_eV": {"300 K": [-0.18, -0.12, -0.06, 0.01], "600 K": [-0.4, -0.29, -0.17, -0.04], "900 K": [-0.65, -0.47, -0.29, -0.1]}, "conductivity_mass_in_electron_masses": {"300 K": [11, 11, 11, 12], "600 K": [18, 18, 18, 20], "900 K": [26, 26, 27, 29]}, "seebeck_mass_in_electron_masses": {"300 K": [8.2, 8.1, 8.1, 7.4], "600 K": [5.3, 5.3, 5.2, 4.7], "900 K": [4.3, 4.3, 4.3, 4.0]}, "highest_power_factor_over_relaxation_time_1e10_W_per_m_K2_s": {"300 K": 6.8, "600 K": 5.6, "900 K": 5.0}, "doping_at_that_power_factor_per_cm3": {"300 K": 8e+20, "600 K": 1e+21, "900 K": 1e+21}, "seebeck_coefficient_at_that_power_factor_microvolt_per_K": {"300 K": 193, "600 K": 198, "900 K": 227}, "gap_of_these_bands_eV": 4.03}, "structure": {"cell": {"a": 8.645, "c": 23.01}, "sites": [["Ca", "6a", 0, 0, -0.0001], ["Ti", "6a", 0, 0, 0.2135], ["S", "18b", 0.0842, 0.3671, 0.282], ["O", "18b", 0.0292, 0.207, 0.5674], ["O", "18b", 0.0299, 0.2696, 0.9712], ["O", "18b", 0.1026, 0.21, 0.2629], ["O", "18b", 0.2201, 0.4518, 0.3302]], "relaxed_in": "r²SCAN", "starting_structure": "a calculated one from the Materials Project"}, "ground_state": {"method": "r²SCAN", "program": "dft", "energy_above_hull_meV_per_atom": 0, "magnetic_order": "none"}, "notes_on_the_results": {"notes": ["The holes are so heavy that they may hop rather than move in bands, which the calculation assumes.", "The bands are r²SCAN's, corrected by a fit to HSE06's own levels at 18 k-points. Near the edges the fit misses a point that is left out of it by about 4 meV, on average.", "The bands have a gap of 4.03 eV, against a gap of 2.81 eV in r²SCAN with spin–orbit coupling.", "Within 0.3 eV of their top, the valence bands have maxima at Γ (one valley, shared by 2 bands), at the zone-boundary point k = (0, 0.5, 1) (one valley, 0.18 eV lower), at the zone-boundary point k = (0, 0, 1.5) (one valley, 0.20 eV lower), at the zone-boundary point k = (0, 0.5, 1) (one valley, 0.25 eV lower) and further off at other points. Here k is in the reciprocal axes of the conventional cell. Valleys with a barrier of under 15 meV between them count as one.", "The highest power factor is sought among the dopings of 10¹⁷ to 10²¹ per cm³ that give the coefficient the carriers' own sign, and leave the Fermi level within 0.5 eV of the gap. At 600 and 900 K it is still rising at one of those limits."]}, "run_times": {"this_property": ["r²SCAN+SOC single point with band energies, 3 runs (34 atoms, 25 k-points): from 26 s (bands at 4 k-points) to 2.7 min (bands at 16 k-points) on 16 vCPUs, summing to 3.7 min.", "Gaussian-process model of a hybrid's correction to the bands, 2 runs: 1 to 2 s each on 4 vCPUs (Intel Xeon).", "HSE06+SOC single point with band energies, 2 runs (34 atoms, 2×2×2 k-mesh, bands at 7 k-points, light settings): 5.0 to 7.5 min each on 32 vCPUs (Intel Xeon).", "BoltzTraP2, band interpolation and Boltzmann transport (34 atoms, 48 bands, 16 irreducible k-points): 9 s on 4 vCPUs (Intel Xeon).", "BoltzTraP2, band interpolation and search for valleys (34 atoms, 48 bands, 16 irreducible k-points): 3 s on 4 vCPUs (Intel Xeon).", "Together these used 7.7 vCPU-hours."]}}